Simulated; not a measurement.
{"formula": "Mg5TiZn6", "space_group": "Cmmm", "property": "optical response and colour of a metal", "method": {"name": "r²SCAN", "program": "dft", "known_error": "In our tests on 21 metals, its reflectance near 633 nm missed the measured one by 4 percentage points in the median, but by 19 to 28 in copper, TiN and AuAl₂, and in an earlier test by 38 in VN."}, "notes": ["The spectrum is that of independent particles, without local fields or spin–orbit coupling. The free electrons' damping isn't calculated, but taken as 0.1 eV. The transitions between bands are smeared by 0.1 eV, and their lifetimes, which would smooth peaks and dips, are left out.", "A reflectance is a flat surface's at normal incidence, and the colour is that of its mirror reflection in daylight. They and ε are means over polarisations. The film is free-standing and has that mean ε, and the sunlight is AM1.5G. The sphere is far smaller than the wavelength, and a value for a range is a mean over photon energy. The dip is the lowest clear local minimum from 390 to 750 nm, and its place is only rough.", "The lowest plasmon is taken as the first energy at which ε₁ rises through zero with an ε₂ under 2, or under 5 if that zero is sharp. The strongest peak of energy loss can lie far higher. Over 8 eV ε₁ often grazes zero, so the plasmon can be many eV wide, and another zero could have counted. Its energy hasn't been tested against measurement."], "structure": {"cell": {"a": 4.485, "b": 13.635, "c": 6.608}, "sites": [["Mg", "2a", 0, 0, 0], ["Mg", "4i", 0, 0.3285, 0], ["Mg", "4j", 0, 0.336, 0.5], ["Ti", "2d", 0, 0, 0.5], ["Zn", "4l", 0, 0.5, 0.2515], ["Zn", "8n", 0, 0.1621, 0.2603]], "relaxed_in": "r²SCAN", "starting_structure": "a calculated one from the Alexandria database"}, "values": {"unscreened_plasma_energy_of_free_electrons_eV": 4.32, "least_unscreened_plasma_energy_over_polarisations_eV": 4.06, "polarisation_of_plasmon_and_onset": "along a", "lowest_plasmon_eV": 12.6, "interband_onset_eV": null, "reflectance_percent": {"450 nm": 68, "550 nm": 66, "633 nm": 67, "650 nm": 67}, "permittivity_at_633_nm": {"ε1": -12, "ε2": 30}, "dip_in_reflectance": {"wavelength_nm": 570, "reflectance_percent": 65}, "interband_ε2": {"0.5 eV": 104, "0.75 eV": 75, "1 eV": 55, "1.25 eV": 38, "1.5 eV": 36, "2 eV": 28, "3 eV": 17, "5 eV": 3.0}, "plasmonic_quality_−ε1/ε2_at_633_nm": 0.39, "colour_CIELAB": {"L*": 85, "a*": 1, "b*": -1, "C*": 1}, "sunlight_absorbed_by_an_opaque_piece_percent": 30, "daylight_through_a_10_nm_film_percent": 14, "width_of_hyperbolic_range_eV": 0.0, "absorption_of_a_small_sphere_in_water_um2_per_um3": {"400 to 700 nm": 10, "700 to 1350 nm": 3.5}, "mean_interband_ε2_from_800_to_2500_nm": 58}, "ground_state": {"method": "r²SCAN", "program": "dft", "energy_above_hull_meV_per_atom": 64, "magnetic_order": "none"}, "notes_on_the_results": {"notes": ["The free electrons' plasma energy is 4.32 eV (4.8 along a, 4.1 along b and 4.1 along c). The plasmon is given for light polarised along a, where the crystal conducts best. With the transitions between bands, the lowest plasmon lies at 12.60 eV, where that polarisation's ε₁ rises through zero and ε₂, with the free electrons' part, is 0.40.", "For light polarised along a, the ε₂ of the transitions between bands is already over 1 at 0.3 eV, the lowest energy that is looked at, so no onset is given. A clear window, in which it stays under 1 just above the plasmon, is looked for only where the plasmon lies under 5 eV.", "At 633 nm, depending on the polarisation, it reflects 65% along a, 69% along b and 68% along c, a contrast of 5 points by the unrounded values.", "The absorption of a small sphere of it in water has no strong, clear peak between 0.5 and 5 eV, but rises to 70 μm² per μm³ by 5 eV. The sphere's plasmon needs ε₁ near −3.5 and a small ε₂."]}, "run_times": {"this_property": ["r²SCAN single point with independent-particle optics (12 atoms, 320 k-points, 80-point k-mesh for the optics, 135 bands, k·p interpolation between the k-points): 87 s on 4 vCPUs (AMD EPYC)."]}}